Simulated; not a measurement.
{"material": "amorphous Ge₀.₇Zr₀.₃O₂ on monolayer WS₂", "family": "amorphous insulators on monolayer channels", "design": {"channel": "WS2", "host": "Ge", "guest": "Zr", "share": 0.3, "nitrogen": 0}, "what": "one periodic stack of amorphous Ge₀.₇Zr₀.₃O₂ and monolayer WS₂, with two interfaces", "formula": "W12Zr12Ge28H8O84S24", "method": "A stack is periodic, with one perfect trigonal prismatic sheet of 12 formula units between the two faces of a film of the insulator. The film was melted and quenched alone by the learned potential PET-MAD, with every mass set to 25 u, and four hydrogens on each face, which extra anions balance (two H₂O in an oxide). Restraints kept it within 21 Å, the anions apart, and each hydrogen on an anion near its face. That potential, with D3's dispersion, laid the sheet on the film and set the stack's height. Then r²SCAN+rVV10 relaxed its atoms for up to about eight steps at Γ, and r²SCAN at one other k-point lined up the sheet and the film's middle by the potentials at their atoms. The insulator's edges are medians over 6 cells of the glass alone, which PET-MAD quenched and r²SCAN relaxed. They are from PBE0 with 1/ε∞ of exact exchange, in one snapshot of PET-MAD's zero-point and 300 K vibrations. The sheet is cut from the 2H crystal, as r²SCAN+rVV10 relaxes that. Its edges are the free sheet's in HSE06, each moved as spin–orbit coupling moves r²SCAN's. The code is our DFT code, but for the crystal, the spin–orbit shifts and the glass's ε∞, which are VASP's.", "check_against_measurements": {"summary": "This method failed its check, against 20 barriers for holes by photoemission on MoS₂ and WS₂ of one or more layers. A change of insulator was 1.31 eV off (root mean square), where 0.5 was allowed and predicting no change gives 1.28. The values were 1.0 eV off, and the worst, one each of TiO₂ and ZnO, 2.5 eV. Three changes of channel on silica were 0.95 eV off, against 0.57. Six conduction edges by internal photoemission were from 0.4 eV too low to 1.4 eV too high. These figures are from before hydrogen was tethered to the anions in the melt. The channel's gap, which the barrier for electrons subtracts, is unchecked, as are the density, the permittivity and the bonds.", "properties": {}}, "caveats": ["The barriers rest on the dipoles of the film's faces, which the potential and the assumed amount of hydrogen set, and the standard errors leave that out. The potential feels no long-range field, and nothing keeps a film unpolarised. So a stack's barriers are for the film's middle, between faces whose own can differ by 2 eV. An insulator that is grown on a sheet may meet it quite differently, and its screening of the sheet's gap isn't included.", "A stack has a gap if r²SCAN gives it over 0.3 eV at its one k-point. The others are averaged in, and the mean is unsound if they are the majority.", "By our own rule, a cell is partly crystallised if its cations' strongest Bragg peak is over half a perfect crystal's. Glassy ones have 0.15 to 0.4 of it, and some lie between.", "The hybrid's gaps of these glasses can miss those of real films by about 2 eV either way. Silica's is 9.9 eV against a measured 8.9 (Afanas'ev and Stesmans, 2000).", "The quick quench leaves defects in some films, such as molecules of water, or silicon with under four anions."], "this_stack": {"electron_barrier_ev": 0.315, "hole_barrier_ev": 3.935, "r2scan_gap_at_one_k_point_ev": 1.979}, "mean_of_all_stacks": {"electron_barrier_ev": 0.662, "hole_barrier_ev": 3.59, "percent_with_a_gap": 100.0}, "partly_crystallised": false, "strongest_bragg_peak_of_the_cations": 0.25, "closest_pair_across_without_hydrogen": {"atoms": "S–O", "angstrom": 2.9}, "hydrogens_on_no_anion": 0, "quench_ps": 13.8, "structure_from_learned_potential": {"lattice_angstrom": [[10.97, 0.0, 0.0], [-5.485, 9.5, 0.0], [0.0, 0.0, 26.432]], "sites_fractional": [["W", 0.1824, 0.6605, 0.0568], ["S", 0.8486, 0.3265, 0.9987], ["S", 0.8491, 0.328, 0.1166], ["W", 0.349, 0.9945, 0.0575], ["S", 0.0152, 0.6604, 0.9978], ["S", 0.017, 0.6602, 0.1156], ["W", 0.1831, 0.1608, 0.0579], ["S", 0.8494, 0.8278, 0.9989], ["S", 0.8494, 0.8273, 0.1164], ["W", 0.3486, 0.4938, 0.0577], ["S", 0.0161, 0.1599, 0.9993], ["S", 0.0157, 0.1611, 0.1169], ["W", 0.5149, 0.8267, 0.0582], ["S", 0.182, 0.4929, 0.9982], ["S", 0.1817, 0.4944, 0.1164], ["W", 0.5159, 0.3277, 0.0574], ["S", 0.1821, 0.9943, 0.9983], ["S", 0.182, 0.9934, 0.1167], ["W", 0.6823, 0.6603, 0.0577], ["S", 0.3489, 0.328, 0.9983], ["S", 0.3498, 0.3283, 0.1168], ["W", 0.8492, 0.994, 0.0579], ["S", 0.5153, 0.6607, 0.9992], ["S", 0.5158, 0.6604, 0.117], ["W", 0.6822, 0.1605, 0.0578], ["S", 0.3503, 0.828, 0.9983], ["S", 0.3478, 0.8273, 0.1165], ["W", 0.8492, 0.494, 0.0572], ["S", 0.5167, 0.1611, 0.9984], ["S", 0.5159, 0.1614, 0.1166], ["W", 0.0164, 0.8271, 0.0574], ["S", 0.6828, 0.495, 0.9982], ["S", 0.6831, 0.4943, 0.1164], ["W", 0.0156, 0.3271, 0.0576], ["S", 0.6813, 0.9923, 0.9995], ["S", 0.6824, 0.9943, 0.117], ["Ge", 0.0634, 0.5833, 0.3488], ["O", 0.8272, 0.1469, 0.3213], ["O", 0.2331, 0.4225, 0.4066], ["O", 0.8093, 0.1908, 0.5199], ["O", 0.935, 0.5999, 0.3846], ["O", 0.7527, 0.1062, 0.6161], ["O", 0.8105, 0.7992, 0.585], ["Ge", 0.2936, 0.3253, 0.3711], ["Ge", 0.0737, 0.6271, 0.7679], ["O", 0.9871, 0.71, 0.6333], ["Ge", 0.3699, 0.8313, 0.3887], ["Ge", 0.8264, 0.7174, 0.6408], ["Ge", 0.5419, 0.9542, 0.4845], ["O", 0.4486, 0.3841, 0.4202], ["O", 0.628, 0.3674, 0.4678], ["O", 0.6899, 0.5279, 0.6219], ["O", 0.1402, 0.1731, 0.6472], ["O", 0.25, 0.9624, 0.6792], ["O", 0.814, 0.3563, 0.6595], ["Ge", 0.8345, 0.7664, 0.522], ["Zr", 0.4417, 0.0694, 0.7092], ["O", 0.4843, 0.9223, 0.682], ["O", 0.2628, 0.1555, 0.3979], ["O", 0.4304, 0.6937, 0.7327], ["Zr", 0.6233, 0.9077, 0.7369], ["O", 0.9499, 0.4514, 0.7799], ["O", 0.1288, 0.2952, 0.8864], ["O", 0.9438, 0.4119, 0.8806], ["Zr", 0.8466, 0.2846, 0.7326], ["O", 0.5395, 0.6811, 0.4174], ["O", 0.2205, 0.0322, 0.2955], ["O", 0.6554, 0.1149, 0.7431], ["Ge", 0.7249, 0.2882, 0.4987], ["O", 0.944, 0.2111, 0.6957], ["O", 0.397, 0.3471, 0.6254], ["O", 0.984, 0.111, 0.5687], ["O", 0.1322, 0.241, 0.3325], ["O", 0.7987, 0.4245, 0.2617], ["Zr", 0.2012, 0.2157, 0.5699], ["Zr", 0.1769, 0.5635, 0.5679], ["O", 0.5583, 0.8491, 0.8078], ["O", 0.2154, 0.7621, 0.5524], ["O", 0.9258, 0.1961, 0.8068], ["Ge", 0.9832, 0.2381, 0.3562], ["O", 0.9833, 0.4012, 0.3432], ["O", 0.6674, 0.6132, 0.5091], ["Zr", 0.9067, 0.0619, 0.6439], ["Ge", 0.6753, 0.397, 0.6643], ["Ge", 0.2808, 0.3999, 0.85], ["O", 0.2275, 0.4377, 0.6848], ["O", 0.0433, 0.8681, 0.3812], ["O", 0.0604, 0.657, 0.2903], ["O", 0.9711, 0.7095, 0.7624], ["Ge", 0.2393, 0.4286, 0.4725], ["O", 0.5321, 0.8777, 0.3588], ["O", 0.7098, 0.3276, 0.563], ["O", 0.3747, 0.081, 0.7793], ["Zr", 0.5418, 0.8539, 0.6169], ["O", 0.1453, 0.2484, 0.4935], ["O", 0.7092, 0.647, 0.8037], ["O", 0.1684, 0.5265, 0.4941], ["O", 0.3955, 0.5702, 0.8742], ["O", 0.8705, 0.9098, 0.4854], ["O", 0.3525, 0.2898, 0.8389], ["O", 0.8657, 0.4024, 0.4578], ["O", 0.1584, 0.9784, 0.5799], ["O", 0.8148, 0.678, 0.308], ["O", 0.6698, 0.7078, 0.9033], ["Ge", 0.7884, 0.6197, 0.7512], ["O", 0.5472, 0.1145, 0.2819], ["O", 0.2103, 0.7094, 0.8113], ["O", 0.2534, 0.998, 0.4839], ["O", 0.2664, 0.4293, 0.5714], ["O", 0.2348, 0.6679, 0.3702], ["O", 0.3438, 0.9728, 0.3772], ["O", 0.3582, 0.2827, 0.7287], ["O", 0.112, 0.0855, 0.7799], ["O", 0.8941, 0.6814, 0.2089], ["Zr", 0.732, 0.2601, 0.3082], ["O", 0.3907, 0.8269, 0.4542], ["O", 0.9506, 0.1843, 0.4187], ["Ge", 0.8652, 0.7424, 0.3693], ["Ge", 0.9422, 0.0428, 0.7958], ["Zr", 0.921, 0.1113, 0.4882], ["O", 0.687, 0.9723, 0.4483], ["Ge", 0.9599, 0.265, 0.8706], ["Ge", 0.6508, 0.8517, 0.3966], ["Zr", 0.4079, 0.1969, 0.4639], ["O", 0.8254, 0.9586, 0.7481], ["O", 0.9782, 0.7416, 0.512], ["Ge", 0.2952, 0.1821, 0.7852], ["Ge", 0.2888, 0.6164, 0.69], ["O", 0.3209, 0.6864, 0.6287], ["Zr", 0.3737, 0.6742, 0.8118], ["O", 0.9194, 0.7046, 0.8806], ["O", 0.1456, 0.6337, 0.7082], ["O", 0.5312, 0.6691, 0.5999], ["O", 0.9967, 0.406, 0.5879], ["O", 0.8894, 0.9357, 0.8502], ["Ge", 0.1064, 0.8945, 0.6411], ["Ge", 0.7973, 0.7497, 0.8577], ["O", 0.3874, 0.2693, 0.5291], ["Ge", 0.7741, 0.4547, 0.4165], ["Ge", 0.5628, 0.5545, 0.4489], ["Ge", 0.8891, 0.6056, 0.2673], ["Ge", 0.2041, 0.0005, 0.3602], ["O", 0.6865, 0.3302, 0.3694], ["Ge", 0.2835, 0.3175, 0.6769], ["O", 0.5447, 0.9088, 0.5457], ["O", 0.5345, 0.2284, 0.6628], ["Ge", 0.1558, 0.8668, 0.5275], ["O", 0.7409, 0.6864, 0.7002], ["O", 0.4149, 0.3945, 0.3214], ["O", 0.5557, 0.1224, 0.4795], ["O", 0.2504, 0.4621, 0.7932], ["O", 0.8347, 0.1298, 0.9082], ["Ge", 0.8202, 0.279, 0.5956], ["Zr", 0.4919, 0.4986, 0.5695], ["O", 0.4192, 0.5175, 0.4944], ["O", 0.7023, 0.8912, 0.6629], ["O", 0.7354, 0.6022, 0.4142], ["O", 0.7157, 0.441, 0.7306], ["O", 0.9615, 0.9093, 0.6634], ["O", 0.8023, 0.866, 0.3717], ["H", 0.3621, 0.3704, 0.2902], ["H", 0.5179, 0.0171, 0.2881], ["H", 0.3176, 0.0626, 0.2863], ["H", 0.9148, 0.7771, 0.2134], ["H", 0.8252, 0.0406, 0.8978], ["H", 0.9383, 0.4488, 0.8476], ["H", 0.5721, 0.6522, 0.8911], ["H", 0.0118, 0.7635, 0.8664]]}, "structure_after_r2scan": {"lattice_angstrom": [[10.97, 0.0, 0.0], [-5.485, 9.5, 0.0], [0.0, 0.0, 26.432]], "sites_fractional": [["W", 0.1903, 0.6459, 0.0578], ["S", 0.8561, 0.3126, 0.9993], ["S", 0.8568, 0.3131, 0.1177], ["W", 0.357, 0.9796, 0.0582], ["S", 0.0235, 0.646, 0.9984], ["S", 0.0249, 0.6456, 0.1169], ["W", 0.1904, 0.1461, 0.0584], ["S", 0.8576, 0.8134, 0.9991], ["S", 0.857, 0.8141, 0.1169], ["W", 0.3565, 0.4791, 0.0584], ["S", 0.0243, 0.1461, 0.9992], ["S", 0.0236, 0.1465, 0.1177], ["W", 0.523, 0.8122, 0.0588], ["S", 0.1902, 0.4791, 0.9987], ["S", 0.1898, 0.4796, 0.1175], ["W", 0.5239, 0.3132, 0.0581], ["S", 0.1904, 0.9796, 0.9988], ["S", 0.1903, 0.9792, 0.1177], ["W", 0.6899, 0.646, 0.0582], ["S", 0.3567, 0.3129, 0.9988], ["S", 0.3572, 0.3127, 0.1177], ["W", 0.8567, 0.9802, 0.0582], ["S", 0.5227, 0.6458, 0.9994], ["S", 0.5234, 0.6453, 0.118], ["W", 0.6898, 0.1458, 0.0584], ["S", 0.3576, 0.8131, 0.9988], ["S", 0.3559, 0.8124, 0.1177], ["W", 0.857, 0.4798, 0.0581], ["S", 0.5238, 0.1462, 0.9988], ["S", 0.5234, 0.1465, 0.1177], ["W", 0.0241, 0.8126, 0.0583], ["S", 0.6903, 0.48, 0.9986], ["S", 0.6904, 0.4796, 0.1175], ["W", 0.0234, 0.3128, 0.0582], ["S", 0.6881, 0.9777, 0.9995], ["S", 0.6901, 0.9796, 0.118], ["Ge", 0.0608, 0.5881, 0.3497], ["O", 0.8201, 0.1505, 0.3231], ["O", 0.2282, 0.426, 0.4075], ["O", 0.8068, 0.1971, 0.521], ["O", 0.9308, 0.6042, 0.3849], ["O", 0.7508, 0.1072, 0.6162], ["O", 0.8088, 0.8029, 0.5833], ["Ge", 0.2868, 0.3279, 0.3715], ["Ge", 0.0715, 0.6346, 0.7692], ["O", 0.9848, 0.713, 0.6318], ["Ge", 0.3674, 0.8375, 0.3892], ["Ge", 0.8241, 0.7212, 0.6389], ["Ge", 0.5369, 0.9587, 0.4853], ["O", 0.4448, 0.3878, 0.4195], ["O", 0.623, 0.3723, 0.468], ["O", 0.6889, 0.5316, 0.619], ["O", 0.1397, 0.1772, 0.6481], ["O", 0.2491, 0.9694, 0.6776], ["O", 0.8134, 0.3578, 0.6576], ["Ge", 0.8339, 0.7698, 0.5207], ["Zr", 0.4405, 0.0773, 0.7085], ["O", 0.4815, 0.9275, 0.6829], ["O", 0.2567, 0.1586, 0.3989], ["O", 0.4305, 0.7011, 0.7342], ["Zr", 0.6221, 0.9155, 0.7374], ["O", 0.9442, 0.4599, 0.7814], ["O", 0.1274, 0.2972, 0.8839], ["O", 0.9325, 0.4047, 0.8825], ["Zr", 0.8442, 0.2941, 0.7332], ["O", 0.5353, 0.6855, 0.4182], ["O", 0.2171, 0.04, 0.2962], ["O", 0.6532, 0.1232, 0.7424], ["Ge", 0.72, 0.2932, 0.4989], ["O", 0.9421, 0.2204, 0.6957], ["O", 0.3963, 0.3528, 0.6248], ["O", 0.9813, 0.116, 0.5703], ["O", 0.1239, 0.2416, 0.3343], ["O", 0.7995, 0.4309, 0.2645], ["Zr", 0.1983, 0.2204, 0.5706], ["Zr", 0.1763, 0.5683, 0.5695], ["O", 0.5622, 0.8574, 0.8079], ["O", 0.2141, 0.7677, 0.5544], ["O", 0.9208, 0.1972, 0.8065], ["Ge", 0.9764, 0.242, 0.3578], ["O", 0.98, 0.4062, 0.3455], ["O", 0.6655, 0.6186, 0.5081], ["Zr", 0.9042, 0.0668, 0.6466], ["Ge", 0.6751, 0.3986, 0.6603], ["Ge", 0.2797, 0.4067, 0.8489], ["O", 0.2311, 0.4416, 0.6854], ["O", 0.0405, 0.8721, 0.3816], ["O", 0.0607, 0.6639, 0.2917], ["O", 0.9725, 0.7173, 0.7548], ["Ge", 0.236, 0.4339, 0.4732], ["O", 0.5296, 0.8829, 0.3601], ["O", 0.7073, 0.3306, 0.5634], ["O", 0.3705, 0.0826, 0.7788], ["Zr", 0.5388, 0.8594, 0.6175], ["O", 0.1408, 0.2543, 0.4947], ["O", 0.7093, 0.6474, 0.8003], ["O", 0.1694, 0.5354, 0.4953], ["O", 0.3961, 0.5751, 0.8741], ["O", 0.8721, 0.9155, 0.485], ["O", 0.3537, 0.2988, 0.8367], ["O", 0.8607, 0.4072, 0.4581], ["O", 0.1538, 0.9818, 0.5789], ["O", 0.8136, 0.6846, 0.3078], ["O", 0.6836, 0.7159, 0.9006], ["Ge", 0.7887, 0.622, 0.7476], ["O", 0.5396, 0.1233, 0.2793], ["O", 0.211, 0.7183, 0.8112], ["O", 0.2513, 0.0001, 0.4833], ["O", 0.2655, 0.4347, 0.5716], ["O", 0.2317, 0.6732, 0.3718], ["O", 0.342, 0.9795, 0.3775], ["O", 0.3662, 0.2862, 0.7272], ["O", 0.1144, 0.1067, 0.7735], ["O", 0.9001, 0.6873, 0.209], ["Zr", 0.7238, 0.2614, 0.308], ["O", 0.3858, 0.8322, 0.4549], ["O", 0.9432, 0.1885, 0.4204], ["Ge", 0.8624, 0.7466, 0.3693], ["Ge", 0.9436, 0.0483, 0.794], ["Zr", 0.9185, 0.1156, 0.4895], ["O", 0.6826, 0.9732, 0.4506], ["Ge", 0.9553, 0.2623, 0.8713], ["Ge", 0.6478, 0.856, 0.3976], ["Zr", 0.4041, 0.2009, 0.4635], ["O", 0.8264, 0.9661, 0.7457], ["O", 0.9773, 0.7443, 0.5109], ["Ge", 0.2956, 0.188, 0.7843], ["Ge", 0.2883, 0.619, 0.6923], ["O", 0.3205, 0.6894, 0.6308], ["Zr", 0.3752, 0.6843, 0.8143], ["O", 0.9202, 0.6854, 0.8665], ["O", 0.1408, 0.6291, 0.7097], ["O", 0.5304, 0.6769, 0.5971], ["O", 0.9965, 0.4072, 0.5873], ["O", 0.9039, 0.9356, 0.8463], ["Ge", 0.1039, 0.8974, 0.6403], ["Ge", 0.8052, 0.749, 0.8533], ["O", 0.3807, 0.2701, 0.5288], ["Ge", 0.77, 0.4588, 0.4159], ["Ge", 0.5595, 0.5576, 0.4482], ["Ge", 0.8901, 0.6126, 0.2675], ["Ge", 0.2007, 0.0049, 0.3606], ["O", 0.6804, 0.3322, 0.3697], ["Ge", 0.2853, 0.3207, 0.6772], ["O", 0.5358, 0.9173, 0.5471], ["O", 0.5334, 0.2306, 0.6594], ["Ge", 0.1544, 0.87, 0.5271], ["O", 0.7351, 0.686, 0.6974], ["O", 0.4065, 0.3988, 0.3215], ["O", 0.5536, 0.1279, 0.479], ["O", 0.2514, 0.4742, 0.7927], ["O", 0.8346, 0.1234, 0.9082], ["Ge", 0.8194, 0.2791, 0.5939], ["Zr", 0.4907, 0.5044, 0.5689], ["O", 0.4163, 0.5191, 0.4943], ["O", 0.6976, 0.8925, 0.6631], ["O", 0.7302, 0.6051, 0.4134], ["O", 0.7168, 0.4428, 0.7268], ["O", 0.9583, 0.9114, 0.6622], ["O", 0.7995, 0.8702, 0.3728], ["H", 0.3546, 0.3773, 0.2901], ["H", 0.5125, 0.0263, 0.2742], ["H", 0.3142, 0.0716, 0.2864], ["H", 0.8997, 0.7748, 0.2122], ["H", 0.836, 0.0373, 0.9016], ["H", 0.9295, 0.4461, 0.8503], ["H", 0.5844, 0.6574, 0.8906], ["H", 0.9888, 0.7401, 0.8918]]}, "definitions": "The barrier for holes is the channel's valence edge less the insulator's, and that for electrons is the insulator's conduction edge less the channel's. By our own rule, the glass's valence edge passes over one filled level for every 20 anions, which in oxides usually puts it 0.2 to 0.7 eV under the highest, and with nitrogen can put it further. Its conduction edge passes over up to as many empty levels that are spread over fewer than ten atoms.", "run_times": ["r²SCAN and HSE06 on the channel in our DFT code, 2 runs (3 to 12 atoms): 22 to 28 s each on 16 vCPUs (AMD EPYC, Intel Xeon).", "melt, quench and vibrations of the glass with PET-MAD, 6 runs (111 atoms): 2,036 to 2,471 s each on 4 vCPUs (AMD EPYC).", "r²SCAN relaxation of the glass in our DFT code, 6 runs (111 atoms): 193 to 718 s each on 16 vCPUs (AMD EPYC, Intel Xeon).", "levels of the glass in our DFT code, once with HSE06 and twice with dielectric-dependent PBE0, 6 runs (111 atoms): 294 to 1,999 s each on 16 vCPUs (AMD EPYC, Intel Xeon).", "melt and quench of the film with PET-MAD, 16 runs (132 atoms): 1,070 to 3,386 s each on 4 vCPUs (AMD EPYC, Intel Xeon).", "relaxation of the sheet on the film with PET-MAD and D3, 16 runs (168 atoms): 428 to 633 s each on 4 vCPUs (AMD EPYC).", "r²SCAN+rVV10 relaxation of the stack in our DFT code, 16 runs (168 atoms): 68 to 297 s each on 16 vCPUs (AMD EPYC, Intel Xeon)."]}